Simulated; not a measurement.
{"formula": "Ca2RuGa", "space_group": "R3m", "property": "Bader charges", "method": {"name": "r²SCAN+rVV10, with Bader's analysis of the density", "program": "our DFT code", "known_error": "In our tests on over 100 crystals, our DFT code's and VASP's mean charges of an element differed by 0.01 e in the median, and by about 0.3 e at most, in perchlorates, where our DFT code's match a calculation with all the electrons."}, "notes": ["A Bader charge is not an oxidation state: in a salt it's usually smaller, and in an alloy it also counts how the atoms share the space.", "Our own script averages the atoms' charges, and gives any maximum of the density on a bond between two like atoms of a non-metal or metalloid to those atoms."], "caution": "Some of these results are doubtful; see the notes after them.", "structure": {"cell": {"a": 4.213, "c": 21.634}, "sites": [["Ca", "3a", 0, 0, 0], ["Ca", "3a", 0, 0, 0.176], ["Ru", "3a", 0, 0, 0.4207], ["Ga", "3a", 0, 0, 0.7549]], "relaxed_in": "r²SCAN+rVV10", "starting_structure": "a calculated one from the Alexandria database"}, "values": {"mean_charges_e": null}, "ground_state": {"method": "r²SCAN+rVV10", "program": "our DFT code", "energy_above_hull_meV_per_atom": 93, "magnetic_order": "ferromagnetic", "kind_of_order_is_decided_in_this_method": false}, "notes_on_the_results": {"notes": ["A run for this analysis departs from the ground state's: a moment differs by 0.31 μB. So one of the two isn't converged, or they are in different states. For that reason its figures, which follow, don't count as the crystal's values.", "Bader charges, in e, as each element's mean: Ca +1.15, Ru −1.91 and Ga −0.40.", "The atoms' regions have mean volumes, in Å³, of: Ca 22.6, Ru 42.4 and Ga 23.3.", "The remaining notes are on the crystal's structure and ground state.", "The magnetic order is undecided, since a rougher run with opposed spins, which are slight within the atomic spheres, ended near or below parallel spins and wasn't followed up. DFT often gives a metal weak moments that the real one lacks, so this one's may not be real."]}, "run_times": {"this_property": ["Our DFT code, r²SCAN+rVV10 single point with Bader charges, 2 runs (4 atoms, 2,048 k-points, spin-polarised): 58 to 90 s each on 16 vCPUs (AMD EPYC)."]}}